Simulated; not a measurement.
{"material": "perovskite SrTiO₃ with 6 Ca for Sr in 8 formula units, with its cations in a quasi-random order, stress-free", "wanted": "its permittivity, soft modes and gap, as a capacitor's dielectric", "series": ["perovskite SrTiO₃ with 6 M for Sr in 8 formula units, with its cations in a quasi-random order, stress-free: M changes", "perovskite SrTiO₃ with n times 1 Ca for Sr, with its cations in a quasi-random order, stress-free: the share changes", "perovskite ATiO₃ with 6 Ca for A in 8 formula units, with its cations in a quasi-random order, stress-free: A changes", "perovskite SrMO₃ with 6 Ca for Sr in 8 formula units, with its cations in a quasi-random order, stress-free: M changes"], "method": "Plane-wave PAW DFT in VASP 6.6.1 (a patched build, r10), at 0 K and without spin, in a neutral periodic cell, Sr₂Ca₆Ti₈O₂₄. It has a cutoff of 600 eV, mostly the GW potentials, a correction for Pulay stress, and 8 k-points, moved a quarter of a step off Γ. Its cations' order is the one in that cell whose pair correlations are nearest to a random alloy's. The learned potential PET-MAD searched for distortions from 34 shaken starts, and PBEsol relaxed its lowest 3 minima and went on from the lowest. As the cell repeats, its remaining Sr atoms form endless rows of sites under 4 Å apart. Each functional relaxed the atoms and the lattice itself, and went on downhill wherever a vibration at Γ was unstable, alone or with a strain, whose stiffness was taken from the learned potential. So only distortions with this cell's period were tried. Force constants are by central differences: along all 117 directions in PBEsol, and along the soft and polar ones (16 in r²SCAN+rVV10 and 16 in the LDA) in the others, with PBEsol's between the rest. Optical permittivities and Born charges are by perturbation theory, which VASP doesn't have for meta-GGAs. So each permittivity that is labelled r²SCAN+rVV10 has that functional's structure and forces, but PBEsol's optical part and Born charges on that structure. For fields of 1 MV/cm, the atoms are relaxed at fixed strain under the field's forces on their zero-field Born charges, with the symmetry that the field leaves. Gaps are on a finer mesh through Γ. A hybrid's is for the r²SCAN+rVV10 structure, as PBEsol's gap there plus the hybrid's change from it on a coarse mesh. The dielectric-dependent hybrid is PBE0 with its share of exact exchange set to 1 over PBEsol's mean optical permittivity there.", "definitions": "Permittivities are relative and at fixed strain, for one domain with classical ions at 0 K, and have no part from moving walls, hopping defects or carriers. a, b and c are the conventional axes of the ideal perovskite structure, as this cell deforms them. Where it shears them, values along a, b and c are along the three perpendicular directions that lie nearest to them. A mean is a third of the trace. A numerical range is for every force constant being 0.1 eV/Å² stiffer or softer, and a permittivity is given as over a value where a direction that carries a dipole is too flat to resolve. The permittivity between two fields is the change in electric displacement over the change in field, each applied to the relaxed cell. An axis's soft mode is the lowest transverse vibration that gives at least a tenth of the ions' permittivity along it, or else the one that gives most. Where several give about a tenth, a slight change in the forces can change which that is. A negative frequency is an imaginary one. A polar distortion is one that allows a polarisation which the ions on their ideal sites wouldn't, and may be only a dopant's off-centring. Shifts are from the nearest ideal sites, less the anions' mean shift. Their polarisation has no part from the electrons, and includes that of the atoms that move around a dopant or vacancy, which isn't ferroelectricity. Space groups hold within 0.012 Å, and coordinations are Hoppe's effective ones. A cell's framework is the bonds of the cations on Ti's sites, up to 1.3 times each one's mean length. The cell counts as its phase while it keeps most of the ideal framework's bonds, gains few others, and keeps roughly its shape, so it may be tilted, distorted, or rebuilt around a dopant.", "known_errors": ["Against measurements, where the first method is judged by marks that were set beforehand. In these checks alone, a cell with any polar distortion counts as having a 1/ε of 0, since none of the measured crystals is ferroelectric.", "1/ε of titanates and KTaO₃ at room temperature, in r²SCAN+rVV10, PBEsol and the LDA: 5 values are off by a mean 46%, 61% and 32%, or with signs −43%, −61% and −12% (mark 20%). That misses. Scored again afterwards, with each polar cell's own permittivity: 5 values are off by a mean 36%, 42% and 32%, or with signs −33%, −41% and −12%.", "1/ε of rutile, titanates and BaZrO₃ under 50 K, in r²SCAN+rVV10, PBEsol and the LDA: 6 values are off by a mean 32%, 49% and 31%, or with signs −27%, −49% and −2.7% (mark 20%). That misses.", "1/ε between undoped oxides or their axes, in r²SCAN+rVV10, PBEsol and the LDA: 20 changes are off by 23%, 24% and 26% of their mean size (mark 50%); the sign is right in 20, 20 and 20 of 20 (mark 80%). That passes. Scored again afterwards, with each polar cell's own permittivity: 20 changes are off by 24%, 26% and 26% of their mean size; the sign is right in 20, 19 and 20 of 20.", "1/ε with doping or alloying, in rutile, perovskites and MgO, where Al in rutile has only a sign, in r²SCAN+rVV10, PBEsol and the LDA: 7 changes are off by 132%, 122% and 136% of their mean size (mark 50%); the sign is right in 8, 5 and 7 of 10 (mark 80%). That misses. Scored again afterwards, with each polar cell's own permittivity: 7 changes are off by 62%, 72% and 63% of their mean size; the sign is right in 8, 6 and 7 of 10.", "Whether a crystal, alloy or strained film is ferroelectric when cold, in r²SCAN+rVV10, PBEsol and the LDA: it's right in 17, 15 and 17 of 19 (mark 80%). That passes.", "SrTiO₃'s permittivity between ±1 MV/cm at room temperature, from a fit that is probably extrapolated, and which of two directions in rutile a field lowers more, in r²SCAN+rVV10, PBEsol and the LDA: 1 value is off by 39%, 54% and 17%, or with signs 39%, 54% and 17% (mark 30%); the sign is right in 1, 1 and 1 of 1 (mark 100%). That misses.", "Undoped oxides' soft modes at room temperature, in r²SCAN+rVV10, PBEsol and the LDA: 11 values are off by a mean 17%, 27% and 15%, or with signs −14%, −27% and −9% (mark 15%). That misses.", "Undoped oxides' lattice constants at room temperature, in r²SCAN+rVV10, PBEsol and the LDA: 12 values are off by a mean 0.2%, 0.3% and 1.2%, or with signs −0.2%, −0.3% and −1.2% (mark 0.5%). That passes.", "Undoped oxides' optical permittivity, which for the first method is PBEsol's on its structure, in r²SCAN+rVV10, PBEsol and the LDA: 7 values are off by a mean 15%, 16% and 15%, or with signs 15%, 16% and 15% (mark 10%). That misses.", "Undoped oxides' gaps, mostly optical ones, in HSE06, the dielectric-dependent hybrid, r²SCAN+rVV10, PBEsol and the LDA: 18 values are off by a mean 8%, 6%, 29%, 42% and 40%, or with signs −2.6%, 3.0%, −29%, −42% and −40% (mark 10%); 11 changes are off by 38%, 20%, 38%, 48% and 43% of their mean size (mark 50%); the sign is right in 10, 11, 10, 9 and 10 of 11 (mark 80%). That passes.", "Undoped SrTiO₃ is slightly ferroelectric here in r²SCAN+rVV10 and PBEsol, but not in the LDA, so a change that undoes this can raise its permittivity. The real crystal isn't polar even when cold, because of its ions' quantum motion, which is left out here.", "A ferroelectric cell's permittivity is that of one frozen domain. So a dopant or strain that makes it more polar can lower it here, and yet raise it at room temperature, by bringing the Curie point nearer. No such permittivity has a check against measurements.", "A finer k-mesh moved a soft mode's force constant by up to 0.1 eV/Å² in rutile, anatase and SrTiO₃, which is about 3% of a permittivity of 100, and 30% of one of 1,000. Equivalent axes can differ by as much. Four cases were repeated whole on finer meshes, which moved their gaps by under 1%.", "In the first 63 repeats in Quantum ESPRESSO, with other potentials, PBEsol's 1/ε differed by a median 3%. Soft crystals differed more: KTaO₃'s permittivity was about 330 here and 2,500 there, and BaO's 109 and 75.", "A doped cell is one arrangement, and not an average over them. So the arrangement, and the cell's shape, can decide the sign of a change, and of a trend with the share.", "The learned potential slightly favours polar forms. Of the first 135 cells that were searched again from another seed, two ended lower, by 1 and 4 meV per formula unit. "], "doubts": ["Some of these results are doubtful; see the notes after them."], "static_permittivity_along_a_b_c": {"r²SCAN+rVV10": [164, 164, 47.0], "PBEsol": [184, 184, 42.2], "LDA": [135, 135, 47.6]}, "optical_permittivity_along_a_b_c": {"PBEsol on the r²SCAN+rVV10 structure": [6.09, 6.09, 5.69], "PBEsol": [6.06, 6.06, 5.63], "LDA": [6.14, 6.14, 5.83]}, "along b (the most polarisable axis in PBEsol)": {"static_permittivity's_numerical_range": {"r²SCAN+rVV10": [152, 178], "PBEsol": [167, 206], "LDA": [126, 147]}, "permittivity_between_fields_of_±1_MV_per_cm": {"r²SCAN+rVV10": 138, "PBEsol": 149, "LDA": 124}, "polarisation_gained_in_each_field_uC_per_cm2": {"r²SCAN+rVV10": [12.13, 12.13], "PBEsol": [13.07, 13.07], "LDA": [10.85, 10.85]}, "energy_stored_in_each_field_J_per_cm3": {"r²SCAN+rVV10": [5.56, 5.56], "PBEsol": [5.84, 5.84], "LDA": [5.14, 5.14]}}, "soft_mode_along_a_b_c_per_cm": {"r²SCAN+rVV10": [93, 93, 92], "PBEsol": [81, 81, 98], "LDA": [91, 91, 99]}, "its_share_of_the_ions'_permittivity": {"r²SCAN+rVV10": [0.64, 0.64, 0.41], "PBEsol": [0.62, 0.62, 0.37], "LDA": [0.47, 0.47, 0.37]}, "the_cell's_lowest_and_highest_optical_vibration_per_cm": {"PBEsol": [81, 809]}, "gap_eV": {"r²SCAN+rVV10": 2.75, "PBEsol": 2.36, "LDA": 2.36, "HSE06": 3.92, "dielectric-dependent hybrid": 3.9}, "dielectric-dependent_hybrid's_share_of_exact_exchange": 0.168, "space_group": {"r²SCAN+rVV10": "P4_2mc, with a polar distortion", "PBEsol": "P4_2mc, with a polar distortion", "LDA": "P4_2mc, with a polar distortion"}, "a_b_c_A": {"r²SCAN+rVV10": [3.824, 3.824, 3.876], "PBEsol": [3.816, 3.816, 3.88], "LDA": [3.783, 3.783, 3.828]}, "angles_deg": {"r²SCAN+rVV10": [90.0, 90.0, 90.0], "PBEsol": [90.0, 90.0, 90.0], "LDA": [90.0, 90.0, 90.0]}, "volume_per_formula_unit_A3": {"r²SCAN+rVV10": 56.67, "PBEsol": 56.49, "LDA": 54.77}, "mean_polar_shift_of_Ti_along_a_b_c_A": {"r²SCAN+rVV10": [0.0, 0.0, 0.131], "PBEsol": [0.0, 0.0, 0.142], "LDA": [0.0, 0.0, 0.118]}, "mean_angle_at_the_anions_that_join_octahedra_deg": {"r²SCAN+rVV10": 157.5, "PBEsol": 156.8, "LDA": 156.5}, "what_explains_them_in_r²SCAN+rVV10": {"by_element": {"Ca": {"mean_bond_A": 2.489, "shortest_bond_A": 2.32, "coordination": 7.9, "largest_shift_A": 0.44, "mean_PBEsol_born_charge_along_a_b_c_e": [2.5, 2.5, 2.56]}, "Sr": {"mean_bond_A": 2.659, "shortest_bond_A": 2.563, "coordination": 10.2, "largest_shift_A": 0.18, "mean_PBEsol_born_charge_along_a_b_c_e": [2.45, 2.45, 2.6]}, "Ti": {"mean_bond_A": 1.941, "shortest_bond_A": 1.841, "coordination": 5.7, "largest_shift_A": 0.14, "mean_PBEsol_born_charge_along_a_b_c_e": [6.77, 6.77, 6.03]}, "O": {"largest_shift_A": 0.41, "mean_PBEsol_born_charge_along_a_b_c_e": [-3.09, -3.09, -2.87]}}, "framework's_bonds": {"ideal": 48, "lost": 0, "new": 0}, "valence_edge": {"over_the_mean_potential_at_the_oxygen_cores_eV": 121.96, "elements'_shares": {"O": 0.95}}, "conduction_edge": {"over_the_mean_potential_at_the_oxygen_cores_eV": 124.71, "elements'_shares": {"Ti": 0.94}}}, "changes": {"from": "perovskite SrTiO₃, stress-free", "1000 over the mean static permittivity": {"r²SCAN+rVV10": 6.5, "PBEsol": 4.2, "LDA": 7.9, "methods_agree_on_the_sign": "yes"}, "the permittivity between fields of ±1 MV/cm along the most polarisable axis": {"r²SCAN+rVV10": -101.0, "PBEsol": -118.0, "LDA": -71.0, "methods_agree_on_the_sign": "yes"}, "the gap, in eV": {"r²SCAN+rVV10": 0.37, "PBEsol": 0.24, "LDA": 0.38, "HSE06": 0.43, "dielectric-dependent hybrid": 0.48, "methods_agree_on_the_sign": "yes"}}, "r²SCAN+rVV10_structure": {"cell_A": [[7.648, 0.0, 0.0], [0.0, 7.648, 0.0], [0.0, 0.0, 7.752]], "fractional_positions": {"Ca": "0.0000 0.0000 0.9811; 0.0000 0.0000 0.4811; 0.0000 0.5000 0.0009; 0.0000 0.5000 0.5500; 0.5000 0.0000 0.0500; 0.5000 0.0000 0.5009", "Sr": "0.5000 0.5000 0.0155; 0.5000 0.5000 0.5155", "Ti": "0.2434 0.2523 0.2597; 0.2523 0.2434 0.7597; 0.2434 0.7477 0.2597; 0.2523 0.7566 0.7597; 0.7566 0.2523 0.2597; 0.7477 0.2434 0.7597; 0.7566 0.7477 0.2597; 0.7477 0.7566 0.7597", "O": "0.2823 0.2104 0.9930; 0.0000 0.2087 0.2083; 0.2797 0.0000 0.2869; 0.2104 0.2823 0.4930; 0.0000 0.2797 0.7869; 0.2087 0.0000 0.7083; 0.2823 0.7896 0.9930; 0.0000 0.7913 0.2083; 0.2216 0.5000 0.2053; 0.2104 0.7177 0.4930; 0.0000 0.7203 0.7869; 0.2751 0.5000 0.7704; 0.7177 0.2104 0.9930; 0.5000 0.2751 0.2704; 0.7203 0.0000 0.2869; 0.7896 0.2823 0.4930; 0.5000 0.2216 0.7053; 0.7913 0.0000 0.7083; 0.7177 0.7896 0.9930; 0.5000 0.7249 0.2704; 0.7784 0.5000 0.2053; 0.7896 0.7177 0.4930; 0.5000 0.7784 0.7053; 0.7249 0.5000 0.7704"}}, "notes_on_the_results": {"doubts": ["In r²SCAN+rVV10, PBEsol and the LDA the cell is polar, so its permittivity may be a frozen ferroelectric's, and far from that at room temperature."]}, "run_times": ["a search with the learned potential PET-MAD, 3 runs (20 to 40 atoms): 93 to 161 s each on 16 vCPUs (AMD EPYC, Intel Xeon).", "PBEsol relaxation in VASP, 4 runs (40 atoms): 191 to 457 s each on 32 vCPUs (AMD EPYC, Intel Xeon).", "PBEsol forces on displaced atoms in VASP, 3 runs (40 atoms): 1,012 to 1,420 s each on 32 vCPUs (AMD EPYC, Intel Xeon).", "r²SCAN+rVV10 relaxation in VASP (40 atoms): 694 s on 32 vCPUs (Intel Xeon).", "PBEsol permittivity and Born charges by perturbation theory in VASP, 2 runs (40 atoms): 1,560 to 1,672 s each on 32 vCPUs (Intel Xeon).", "r²SCAN+rVV10 forces on displaced atoms in VASP, 2 runs (40 atoms): 732 to 817 s each on 32 vCPUs (AMD EPYC, Intel Xeon).", "r²SCAN+rVV10 relaxation under constant forces in VASP, 2 runs (40 atoms): 1,203 to 1,846 s each on 32 vCPUs (AMD EPYC).", "r²SCAN+rVV10 levels on a fine mesh in VASP (40 atoms): 890 s on 32 vCPUs (AMD EPYC).", "PBEsol relaxation under constant forces in VASP (40 atoms): 564 s on 32 vCPUs (AMD EPYC).", "PBEsol levels on a fine mesh in VASP, 2 runs (40 atoms): 485 to 568 s each on 32 vCPUs (AMD EPYC).", "LDA relaxation in VASP (40 atoms): 266 s on 32 vCPUs (Intel Xeon).", "LDA forces on displaced atoms in VASP (40 atoms): 427 s on 32 vCPUs (Intel Xeon).", "LDA permittivity and Born charges by perturbation theory in VASP (40 atoms): 1,778 s on 32 vCPUs (AMD EPYC).", "LDA relaxation under constant forces in VASP (40 atoms): 507 s on 32 vCPUs (AMD EPYC).", "LDA levels on a fine mesh in VASP (40 atoms): 282 s on 32 vCPUs (Intel Xeon).", "HSE06 single point in VASP, 3 runs (20 to 40 atoms): 371 to 991 s each on 32 vCPUs (AMD EPYC).", "dielectric-dependent hybrid single point in VASP (40 atoms): 926 s on 32 vCPUs (AMD EPYC).", "PBEsol relaxation in VASP, 4 runs (20 atoms): 103 to 316 s each on 16 vCPUs (AMD EPYC, Intel Xeon).", "PBEsol forces on displaced atoms in VASP, 4 runs (20 atoms): 582 to 1,289 s each on 16 vCPUs (AMD EPYC).", "r²SCAN+rVV10 relaxation in VASP, 3 runs (20 atoms): 293 to 1,237 s each on 16 vCPUs (AMD EPYC).", "PBEsol permittivity and Born charges by perturbation theory in VASP, 2 runs (20 atoms): 872 to 1,308 s each on 16 vCPUs (AMD EPYC).", "r²SCAN+rVV10 forces on displaced atoms in VASP, 6 runs (20 atoms): 498 to 1,066 s each on 16 vCPUs (AMD EPYC, Intel Xeon).", "LDA relaxation in VASP, 2 runs (20 atoms): 141 to 856 s each on 16 vCPUs (AMD EPYC).", "LDA forces on displaced atoms in VASP, 4 runs (20 atoms): 135 to 623 s each on 16 vCPUs (AMD EPYC).", "PBEsol levels on a fine mesh in VASP, 2 runs (20 atoms): 107 to 176 s each on 16 vCPUs (AMD EPYC, Intel Xeon)."]}